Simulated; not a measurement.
{"formula": "Pd2InSi", "space_group": "Pmmn", "property": "Bader charges", "method": {"name": "r²SCAN, with Bader's analysis of the density", "program": "our DFT code", "known_error": "In our tests on over 100 crystals, our DFT code's and VASP's mean charges of an element differed by 0.01 e in the median, and by about 0.3 e at most, in perchlorates, where our DFT code's match a calculation with all the electrons."}, "notes": ["A Bader charge is not an oxidation state: in a salt it's usually smaller, and in an alloy it also counts how the atoms share the space.", "Our own script averages the atoms' charges, and gives any maximum of the density on a bond between two like atoms of a non-metal or metalloid to those atoms.", "Electrons between the atoms, as in an electride, count as an atom's unless the density has a maximum there."], "values": {"mean_charges_e": {"Pd": -0.72, "In": 0.57, "Si": 0.88}, "mean_basin_volumes_Å3": {"Pd": 19.1, "In": 19.9, "Si": 11.8}}, "structure": {"origin_choice": 2, "cell": {"a": 3.57, "b": 6.098, "c": 6.413}, "sites": [["Pd", "4e", 0.25, 0.0043, 0.1888], ["In", "2a", 0.25, 0.25, 0.5651], ["Si", "2b", 0.25, 0.75, 0.9007]], "relaxed_in": "r²SCAN", "starting_structure": "a calculated one from the Alexandria database"}, "ground_state": {"method": "r²SCAN", "program": "our DFT code", "energy_above_hull_meV_per_atom": 49, "magnetic_order": "none"}, "notes_on_the_results": {"notes": ["The remaining notes are on the crystal's structure and ground state.", "The crystal lies 49 meV per atom above another structure of this formula, one built by analogy with a form of Pd₂InSb, in space group P2_1/c."]}, "run_times": {"this_property": ["Our DFT code, r²SCAN single point with Bader charges (8 atoms, 600 k-points): 51 s on 4 vCPUs (Intel Xeon)."]}}